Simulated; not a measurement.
{"formula": "C5H11Cl2O3V", "space_group": "P-1", "property": "relaxed structure and formation energy", "method": {"name": "r²SCAN+rVV10", "program": "dft", "known_error": "On molecular and organic crystals with hydrogen in our tests, none with a Hubbard U, it put 14 formation energies 0.1 eV per atom below their measured enthalpies, and made volumes 5% too small, on average. Its competing phases and elements may have used any of our builds. Put on one zero, their energies agreed within 0.13 meV per atom in nine of ten, but about one magnetic run in fifty ended in another state."}, "notes": ["The hull is built from a list of measured and predicted phases of these elements, in the same method. Most of those were relaxed by a learned potential and then loosely by DFT, which in a few left the potential's cell as it was.", "In our tests the cohesive energies of 22 transition metals missed by 0.4 eV per atom on average, and a compound carries its elements' errors in proportion.", "The formation energy leaves out zero-point energy, which matters with so much hydrogen.", "The cohesive energy is relative to free atoms, and not to free molecules.", "An organic compound can lie far above the hull and still keep, since its bonds change only over high barriers.", "The groups are judged by their atoms' distances, and leave out bonds to metals.", "A label such as H1 counts that element's sites, in the structure's order.", "The formation energy is relative to bcc V, H₂ molecules, graphite, O₂ molecules and Cl₂ molecules.", "Our list of phases has no other structure of this formula, so none was compared.", "In a crystal of molecules, the gap in r²SCAN+rVV10 was typically 35 to 45% narrower than by G₀W₀ in our tests."], "structure": {"cell": {"a": 7.136, "b": 7.189, "c": 9.265, "alpha": 102.52, "beta": 96.58, "gamma": 109.13}, "sites": [["V", "2i", 0.1065, 0.2598, 0.1441], ["H", "2i", 0.1145, 0.7217, 0.4931], ["H", "2i", 0.1124, 0.0444, 0.6607], ["H", "2i", 0.145, 0.4726, 0.6789], ["H", "2i", 0.2559, 0.9433, 0.444], ["H", "2i", 0.2489, 0.4724, 0.8635], ["H", "2i", 0.3826, 0.8176, 0.539], ["H", "2i", 0.3931, 0.8409, 0.9457], ["H", "2i", 0.437, 0.7852, 0.7591], ["H", "2i", 0.4238, 0.267, 0.8547], ["H", "2i", 0.4562, 0.2828, 0.6706], ["H", "2i", 0.4337, 0.8609, 0.2414], ["C", "2i", 0.1816, 0.5535, 0.7993], ["C", "2i", 0.2493, 0.8606, 0.5303], ["C", "2i", 0.2416, 0.9963, 0.6776], ["C", "2i", 0.3204, 0.7739, 0.8267], ["C", "2i", 0.4333, 0.1818, 0.7449], ["O", "2i", 0.0038, 0.4528, 0.1564], ["O", "2i", 0.1915, 0.8796, 0.7881], ["O", "2i", 0.3019, 0.3528, 0.0808], ["Cl", "2i", 0.1041, 0.9157, 0.1103], ["Cl", "2i", 0.2519, 0.3232, 0.3868]], "relaxed_in": "r²SCAN+rVV10", "before_relaxation": {"source": "a measured one from the Crystallography Open Database", "space_group": "P-1", "cell": {"a": 7.239, "b": 7.355, "c": 9.471, "alpha": 102.77, "beta": 96.11, "gamma": 109.22}, "sites": [["V", "2i", 0.1, 0.255, 0.1392], ["H", "2i", 0.1166, 0.7519, 0.5022], ["H", "2i", 0.1311, 0.0524, 0.6663], ["H", "2i", 0.1488, 0.4928, 0.6901], ["H", "2i", 0.241, 0.9436, 0.4594], ["H", "2i", 0.247, 0.4923, 0.846], ["H", "2i", 0.3502, 0.8302, 0.538], ["H", "2i", 0.3881, 0.8306, 0.9218], ["H", "2i", 0.4136, 0.7834, 0.7559], ["H", "2i", 0.4254, 0.248, 0.8404], ["H", "2i", 0.4512, 0.2632, 0.6806], ["H", "2i", 0.46, 0.8709, 0.2483], ["C", "2i", 0.1803, 0.5608, 0.7946], ["C", "2i", 0.2361, 0.8692, 0.5313], ["C", "2i", 0.2369, 0.9988, 0.6805], ["C", "2i", 0.3171, 0.7749, 0.8201], ["C", "2i", 0.4313, 0.1761, 0.7442], ["O", "2i", 0.0007, 0.4471, 0.1531], ["O", "2i", 0.1892, 0.8801, 0.7868], ["O", "2i", 0.2903, 0.3501, 0.0739], ["Cl", "2i", 0.1104, 0.9209, 0.1069], ["Cl", "2i", 0.2558, 0.3274, 0.3765]]}}, "values": {"formation_energy_eV_per_atom": -0.632, "energy_above_hull_meV_per_atom": 148, "cohesive_energy_eV_per_atom": 4.28, "band_gap_eV": 2.19, "gap_is_direct": false, "least_direct_gap_eV": 2.22, "density_g_per_cm3": 1.86, "volume_Å3_per_atom": 9.76, "magnetic_order": "none", "covalent_groups_of_non_metals_per_formula_unit": {"C5H11O2": 1}, "dimensions_of_bonding": 0, "is_polar": false, "nearest_neighbours_Å": {"H–C": 1.09, "C–O": 1.42, "V–O": 1.58, "V–Cl": 2.25}, "neighbours": {"V": "3 O (1 at 1.58, 1 at 1.76 and 1 at 2.26 Å, the nearest two 101° apart) and 3 Cl (1 at 2.25, 1 at 2.42 and 1 at 2.46 Å) [VO₃Cl₃ octahedron, uneven bonds, angles 77 to 101°]", "H1, H2, H3, H4, H5, H6, H7, H8, H9, H10 and H11": "1 C at 1.09 to 1.10 Å", "C1 and C4": "2 H at 1.09 to 1.10 Å (109° apart), 1 O at 1.42 to 1.43 Å and 1 C at 1.51 Å (O–C–C 106 to 110°)", "C2 and C5": "3 H at 1.09 Å and 1 C at 1.51 Å", "C3": "1 H at 1.09 Å, 1 O at 1.46 Å and 2 C at 1.51 Å", "O1": "1 C at 1.42 Å and 1 V at 1.76 Å (C–O–V 126°)", "O2": "2 C at 1.43 and 1.46 Å (118° apart) and 1 V at 2.26 Å", "O3": "1 V at 1.58 Å", "Cl1": "2 V at 2.42 and 2.46 Å (102° apart)", "Cl2": "1 V at 2.25 Å"}, "shortest_distances_of_other_pairs_Å": {"V–V": 3.8}, "lowest_mixture_of_other_formulas": [{"formula": "VCl3·6H2O", "space_group": "P2_1/c", "share_of_atoms": 0.403, "formation_energy_eV_per_atom": -1.228, "structure_is_from": "the Materials Project"}, {"formula": "CH4", "space_group": "I-43m", "share_of_atoms": 0.35, "formation_energy_eV_per_atom": -0.258, "structure_is_from": "the Materials Project"}, {"formula": "C", "share_of_atoms": 0.157}, {"formula": "VCl3", "space_group": "C2/m", "share_of_atoms": 0.048, "formation_energy_eV_per_atom": -1.696, "structure_is_by_analogy": true}, {"formula": "V4O7", "space_group": "P-1", "share_of_atoms": 0.042, "formation_energy_eV_per_atom": -2.725, "structure_is_from": "the Materials Project"}], "energy_above_that_mixture_meV_per_atom": 148}, "measured": ["Measured at 173 K: a = 7.239 Å, b = 7.355 Å, c = 9.471 Å, α = 102.77°, β = 96.11° and γ = 109.22° (Rosenthal et al., Dalton transactions, 2005; COD 7008666). The relaxed volume is 5.7% smaller. In the measured cell, the relaxed fractional coordinates put every atom but H within 0.14 Å of its measured place, and every H within 0.28 Å. A measured place of H is often rough, above all where it was found with X-rays, which hardly see H and put it too near the atom that it is bonded to.", "Measured: volume 10.35 Å³/atom (173 K, diffraction)."], "notes_on_the_results": {"notes": ["DFT reaches this structure both by itself and after a learned potential has taken the relaxation's first steps. No distortion of lower symmetry was looked for, except any that an order of spins or orbitals brings, so the crystal may be unstable against one.", "Its volume ends 6% smaller than in the measured structure from which it began. The calculation leaves out thermal and zero-point expansion.", "Through its 3 O and 3 Cl, V shares an edge with 1 V. That count leaves out C.", "The strongest bonds, judged by their lengths, form separate V₂H₂₂C₁₀O₆Cl₄ groups, and the shortest contact between those is H–H at 2.14 Å. Between atoms other than H it is O–O at 3.11 Å.", "No moments survive from a start with parallel spins.", "The band gap is indirect, from Γ to the zone-boundary point k = (0.5, −0.5, 0.5). The least direct gap lies at the zone-boundary point k = (0.5, −0.5, 0.5). Here k is in the reciprocal axes of the conventional cell."]}, "run_times": {"relaxation_and_ground_state": ["The learned potential PET-OMat, first guess at the structure, which DFT may not use (44 atoms): 20 s on 4 vCPUs (AMD EPYC).", "r²SCAN+rVV10 single point, 2 runs (44 atoms, spin-polarised): 12 s (18 k-points) and 14 s (24 k-points) on 16 vCPUs (AMD EPYC).", "r²SCAN+rVV10 relaxation, 5 runs (44 atoms): from 8 s (24 k-points, 2 steps) to 27 s (18 k-points, 13 steps) on 16 vCPUs (AMD EPYC), summing to 87 s.", "r²SCAN+rVV10 single point with band energies, 2 runs (44 atoms, 24 k-points): 10 s (bands at 30 k-points) and 16 s (bands at 91 k-points) on 16 vCPUs (AMD EPYC).", "Together these used 38 vCPU-minutes."]}}